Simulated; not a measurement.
{"what": "the C 1s and Si 2p XPS lines at a defect", "defect": "interstitial C", "place": "6.1 Å into the 4H-SiC from interface 2, the C face, (000-1), of 4H-SiC under SiO₂", "stack": "SiO₂ on the polar faces of 4H-SiC", "series": ["XPS lines: interstitial C in a stack of SiO₂ on the polar faces of 4H-SiC, by its depth at interface 2, the C face, (000-1), of 4H-SiC under SiO₂"], "model": "The clean cell has 282 atoms and is 11.1 × 11.1 Å in the plane. It repeats 15 Å of 4H-SiC and 11 Å of amorphous SiO₂, with no vacuum. In the plane the 4H-SiC has r²SCAN's lattice constant (a = 3.078 Å). The film is one small, fully bonded network of about 2.2 g/cm³, which stands in for the glass. Interface 1 has 11 Si–O bonds to the film, with one C adatom on three Si. Interface 2 has eight C–Si and three C–O bonds to the film. The cell is one of 48 networks that were annealed by switching bonds under a model of springs, with eight H atoms on chosen sorts of site. The learned potential PET-MAD relaxed the lowest, and r²SCAN chose among eight for a low energy, a clean gap, a small field in the channel and a usual density. The cell was aged until 47 anneals and pushes with PET-MAD proposed nothing that r²SCAN put 0.01 eV lower. r²SCAN then relaxed its atoms and its period. A real interface has many local structures, and this is only one.", "method": "XPS binding energies by ΔSCF in VASP 6.6.1, with plane waves to 420 eV and PAW potentials, in the screened hybrid HSE06, the meta-GGA r²SCAN and the GGA PBEsol, each self-consistent. A binding energy is the total energy with one core electron taken from one atom, less the ground state's, with the atoms held. The valence electrons relax about the hole. The hole is spherical and has no spin, and the other core electrons are frozen, so there are no multiplets, spin–orbit splittings, satellites or widths. The structures were relaxed beforehand in our DFT code's HSE06. The runs have the one k-point (¼, ¼, ¼). The electron leaves the cell, and the hole's periodic images are removed by this study's own solution of Komsa and Pasquarello's model, with the layers' calculated optical permittivities. That leaves a lone hole at its nearest interface, with the thick layer on each side going on for ever, and with any layer of under 8.5 Å between them as it is. No layer has free carriers. The defect has the lowest form that a search found near its site, from starts that were built by rule or proposed by learned potentials. It's named as it was built, and its bonds show what it became. Only a few of the added and near atoms have a hole. Most near ones were picked for a bond to an added atom or for the largest change of their potential in our DFT code, so they aren't typical. Each charge has the spin that a search for lower electronic states found in our DFT code, and keeps it with the hole. Of the charges that stayed at the defect, those given are up to three that HSE06 has lowest as the Fermi level crosses the gap of 4H-SiC, with the one at its top, and the neutral one of a bare O vacancy. None under −4 was tried, and those over +4 only for some impurities and added protons. The defect's own images are removed by that model too, with static permittivities, and its cell is lined up with the clean stack at the far atoms. The PAW files are C, H, O and Si_GW. VASP's warning from BRMIX comes once, as a charged cell's run starts from neutral atoms' densities, and is harmless there. Where mixing didn't settle, a run went on by direct minimisation, and any error from FEXCP is that first try's.", "known_errors": "Against measurements, this study's HSE06 values (r²SCAN's at metals) were off on average by 0.32 eV (28.4%) in 55 shifts of atoms at interfaces or defects (with the right sign in 50 of the 51 of 0.3 eV or more), 0.33 eV (12.1%) in 16 shifts between layers (with the right sign in 16 of the 16 of 0.3 eV or more) and 0.42 eV (42% of a typical shift of 1 eV) in 38 lines counted from another element's or from a metal's Fermi level. Our marks are 25% with nine right signs in ten for each of the first two groups, and 0.5 eV for the third. By those, the first misses. Without GeO₂'s values, whose miss led us to change Ge's PAW file, the first group was 0.29 eV (26.6%) off, and the first misses. 49 more measured values have no calculated one. A measured peak's assignment to a bonding is itself often inferred, and some were measured on another shell, as Ga's and Ge's 3d. Of the shifts in the first two groups, Si's 36 were 0.20 eV (10.8%) off. As a test of the frozen core, HSE06's shifts between gas molecules were set against all-electron ΔSCF in PySCF: C 1s was, on average over 6 shifts, 0.09 eV (2%) off, mostly too large; Si 2p was, on average over 5 shifts, 0.26 eV (12%) too large. In r²SCAN, a cell of twice the area moved six shifts in three clean stacks by up to 0.04 eV (4% of a shift of 1 eV), and a 4 × 4 mesh of k-points by up to 0.01. A shift between two layers includes this model's interface dipole. Its error can only be judged from the band offsets, which have the functional's own error too. In our DFT code's HSE06 its barrier for holes from 4H-SiC into amorphous SiO₂, at its (0001) face, is 0.64 eV (23%) under the median of 4 laboratories' measurements, which span 1.1 eV. Over this study's defects the size checks average 0.02, 0.03 and 0.07 eV at charges 0, ±1 and ±2 (about 9, 3 and 6% of the initial-state changes), though far-reaching forms have none. At ±3 and ±4, where few have one, the correction for the defect's images averages 0.4 eV (25%). No higher charge has one, so those are the least sure. ", "notes": ["With the defect in charge −2, the added atom has displaced one of the stack's own, which leaves C68 as the interstitial, and the place and centre given are C68's; C68 lies 2.2 Å from its own site in the clean stack; 6 bonds beyond the defect's own atoms have formed or broken, so the changes include a rearrangement of the stack.", "In HSE06, r²SCAN and PBEsol the hole on C68 in charge +1 moves the unpaired electrons among the defect's atoms, which is counted in its screening, though sudden photoemission need not do that.", "An unpaired electron splits the lines of the atoms that it lies on, and the values are of the mean.", "No value is given where it wasn't run, as r²SCAN's hole had drawn electrons into an empty level. That is so in HSE06 for C283 in charge +2, C68 in charge +2, C283 in charge +1 and C68 in charge 0.", "No value is given where the hole pulls an empty level under the filled ones, and draws electrons into it, which sudden photoemission need not do. That is so in r²SCAN and PBEsol for C283 in charge +2, C68 in charge +2, C283 in charge +1 and C68 in charge 0."], "conventions": "A shift is positive where the binding energy is higher, and counts from a layer's mean line in the clean stack: C 1s and Si 2p from that of the 4H-SiC. A mean line is that of the layer's regular inner atoms, with their mean initial state and the mean screening of up to three of them. A shift's initial-state part is that of the core's Kohn–Sham level in the ground state, and its final-state part is the rest, which comes from how the hole is screened. Each binding energy is calculated as a difference from the same line in a gas, and put on an absolute scale by the measured C 1s at 290.91 eV in CH₄ (as given in Huang, J. Chem. Theory Comput., 20, 7990, 2024) and Si 2p at 107.3 eV in SiH₄ (as given in Ozaki, arXiv:1607.05544, 2016). A shift uses no measured value. The valence edge of 4H-SiC is its bulk's, at the layer's middle in the clean stack, in each functional's own bands, and a crystal's includes spin–orbit coupling. Its distance from this cell's last filled level is our DFT code's, with r²SCAN's for PBEsol. A measurement from the Fermi level is higher by that level's height over the edge. An IAO charge is an atom's charge in our DFT code's intrinsic atomic orbitals, in HSE06, without the hole. Atoms keep their numbers in the clean stack. A depth counts from the plane that divides two layers, which an interface's own atoms can lie on either side of. Interface 1 is the Si face, (0001), of 4H-SiC under SiO₂. Interface 2 is the C face, (000-1), of 4H-SiC under SiO₂. Added atoms follow the last. A change is an atom's binding energy with the defect, less its own in the clean stack. Places in Å count from the defect's centre, with z across the layers. A size check is what a cell of twice the area, relaxed again, would add to a line's initial-state part, going by the potential at that atom in our DFT code's HSE06. The values don't include it.", "mean_lines_of_the_clean_stack": [{"line": "Si 2p", "layer": "4H-SiC", "inner_atoms": 60, "of_which_a_hole_counts_in_the_mean": 1, "shift_eV": "the zero", "Si 2p binding energy from the valence edge of 4H-SiC, eV": {"HSE06": 99.22, "r²SCAN": 99.57, "PBEsol": 99.78}, "standard_deviation_of_their_initial_state_shifts_in_PBEsol_eV": 0.14, "slope_of_the_layer's_initial_state_shifts_along_z_in_PBEsol_eV_per_nm": -0.16, "part of the line that is screening by the other layers, in the continuum model, eV": 0.04}, {"line": "C 1s", "layer": "4H-SiC", "inner_atoms": 60, "of_which_a_hole_counts_in_the_mean": 1, "shift_eV": "the zero", "C 1s binding energy from the valence edge of 4H-SiC, eV": {"HSE06": 281.51, "r²SCAN": 281.81, "PBEsol": 282.26}, "standard_deviation_of_their_initial_state_shifts_in_PBEsol_eV": 0.1, "slope_of_the_layer's_initial_state_shifts_along_z_in_PBEsol_eV_per_nm": -0.16, "part of the line that is screening by the other layers, in the continuum model, eV": 0.04}, {"line": "Si 2p", "layer": "amorphous SiO₂", "inner_atoms": 13, "of_which_a_hole_counts_in_the_mean": 3, "shift_eV": {"HSE06": 2.51, "r²SCAN": 2.57, "PBEsol": 2.38}, "Si 2p binding energy from the valence edge of 4H-SiC, eV": {"HSE06": 101.73, "r²SCAN": 102.15, "PBEsol": 102.16}, "standard_deviation_of_their_initial_state_shifts_in_PBEsol_eV": 0.21, "slope_of_the_layer's_initial_state_shifts_along_z_in_PBEsol_eV_per_nm": 0.25, "part of the line that is screening by the other layers, in the continuum model, eV": -0.19}], "the_same_atoms_in_the_clean_stack": [{"atom": "C68", "place": "5.7 Å into the 4H-SiC from interface 2", "bonds_angstrom": {"Si80": 1.88, "Si83": 1.882, "Si86": 1.889, "Si53": 1.902}, "iao_charge": -1.06, "C 1s shift, eV": {"HSE06": 0.01, "r²SCAN": 0.01, "PBEsol": 0.01}, "parts_of_PBEsol's_shift_eV": {"initial_state": 0.01, "final_state": 0.0}}, {"atom": "Si53", "place": "3.8 Å into the 4H-SiC from interface 2", "bonds_angstrom": {"C38": 1.882, "C41": 1.883, "C35": 1.901, "C68": 1.902}, "iao_charge": 1.04, "Si 2p shift, eV": {"HSE06": 0.11, "r²SCAN": 0.11, "PBEsol": 0.1}, "parts_of_PBEsol's_shift_eV": {"initial_state": 0.09, "final_state": 0.01}}], "with_the_defect": [{"charge": "+2", "net_spin_moment_mu_B": 0, "Fermi levels at which our DFT code's HSE06 has it lowest of the charges that stayed at the defect, in eV over the valence edge of 4H-SiC where that layer comes nearest, in a gap of 3.13 eV": [0.0, 0.81], "place": "5.3 Å into the 4H-SiC from interface 2", "new_bonds_angstrom": {"Si53–C283": 1.87, "C68–C283": 1.25, "Si80–C283": 1.95}, "broken_bonds_angstrom": {"Si53–C68": 2.76, "C68–Si80": 2.53}, "atoms_with_a_hole": [{"atom": "C283", "which": "added", "place": "5.3 Å into the 4H-SiC from interface 2", "bonds_angstrom": {"C68": 1.251, "Si53": 1.871, "Si80": 1.954}, "bond_angles_degrees": [102, 123, 135], "iao_charge": -0.28, "size_check_eV": 0.02}, {"atom": "C68", "which": "bonded to the added C", "place": "6.1 Å into the 4H-SiC from interface 2", "bonds_angstrom": {"C283": 1.251, "Si86": 1.875, "Si83": 1.901}, "bond_angles_degrees": [108, 115, 137], "iao_charge": -0.3, "size_check_eV": 0.06}, {"atom": "Si53", "which": "bonded to the added C", "place": "3.5 Å into the 4H-SiC from interface 2", "bonds_angstrom": {"C35": 1.836, "C38": 1.846, "C41": 1.852, "C283": 1.871}, "iao_charge": 1.08, "Si 2p shift, eV": {"HSE06": 1.27, "r²SCAN": 1.16, "PBEsol": 1.03}, "parts_of_PBEsol's_shift_eV": {"initial_state": 1.09, "final_state": -0.06}, "change_eV": {"HSE06": 1.16, "r²SCAN": 1.05, "PBEsol": 0.92}, "parts_of_PBEsol's_change_eV": {"initial_state": 1.0, "final_state": -0.08}, "size_check_eV": 0.06}], "near_atoms_angstrom": {"C283": [0.0, 0.0, 0.0], "C68": [0.87, 0.32, 0.84], "Si53": [0.29, 0.11, -1.84], "Si80": [-1.53, -0.43, 1.13], "Si83": [1.9, -1.24, 1.21], "Si86": [0.95, 2.15, 1.24], "C35": [-1.41, -0.38, -2.33], "C63": [-1.73, -2.1, 0.4], "C66": [-2.58, 0.89, 0.41], "C38": [1.65, -1.1, -2.15], "C41": [0.8, 1.87, -2.12], "C65": [1.27, -2.8, 0.45], "Si51": [0.87, -1.51], "Si48": [-1.75, -2.09, -1.54], "C69": [-0.43, 3.11, 0.47], "C95": [-1.27, -0.34, 2.97], "Si50": [1.24, -2.81, -1.47]}, "PBEsol's initial-state changes of the near atoms' lines, with no hole, eV": {"C68 1s": 2.52, "Si53 2p": 1.0, "Si80 2p": 1.39, "Si83 2p": 1.23, "Si86 2p": 1.12, "C35 1s": 0.66, "C63 1s": 1.03, "C66 1s": 1.05, "C38 1s": 0.94, "C41 1s": 0.95, "C65 1s": 0.99, "Si51 2p": 0.76, "Si48 2p": 0.76, "C69 1s": 0.95, "C95 1s": 1.06, "Si50 2p": 0.74}}, {"charge": "+1", "net_spin_moment_mu_B": 1, "hirshfeld_spins_in_dft's_HSE06": {"C68": 0.14, "C283": 0.41}, "Fermi levels at which our DFT code's HSE06 has it lowest of the charges that stayed at the defect, in eV over the valence edge of 4H-SiC where that layer comes nearest, in a gap of 3.13 eV": [0.82], "place": "5.3 Å into the 4H-SiC from interface 2", "new_bonds_angstrom": {"Si53–C283": 1.8, "C68–C283": 1.3, "Si80–C283": 1.88}, "broken_bonds_angstrom": {"Si53–C68": 2.7, "C68–Si80": 2.51}, "atoms_with_a_hole": [{"atom": "C283", "which": "added", "place": "5.3 Å into the 4H-SiC from interface 2", "bonds_angstrom": {"C68": 1.304, "Si53": 1.804, "Si80": 1.875}, "bond_angles_degrees": [103, 120, 138], "iao_charge": -0.53, "size_check_eV": 0.02}, {"atom": "C68", "which": "bonded to the added C", "place": "6.1 Å into the 4H-SiC from interface 2", "bonds_angstrom": {"C283": 1.304, "Si83": 1.833, "Si86": 1.835}, "bond_angles_degrees": [111, 112, 137], "iao_charge": -0.38, "C 1s shift, eV": {"HSE06": 1.16, "r²SCAN": 1.01, "PBEsol": 0.8}, "parts_of_PBEsol's_shift_eV": {"initial_state": 1.47, "final_state": -0.67}, "change_eV": {"HSE06": 1.15, "r²SCAN": 1.01, "PBEsol": 0.8}, "parts_of_PBEsol's_change_eV": {"initial_state": 1.46, "final_state": -0.66}, "size_check_eV": 0.05}, {"atom": "Si53", "which": "bonded to the added C", "place": "3.5 Å into the 4H-SiC from interface 2", "bonds_angstrom": {"C283": 1.804, "C35": 1.849, "C38": 1.856, "C41": 1.874}, "iao_charge": 1.08, "Si 2p shift, eV": {"HSE06": 0.5, "r²SCAN": 0.45, "PBEsol": 0.36}, "parts_of_PBEsol's_shift_eV": {"initial_state": 0.4, "final_state": -0.04}, "change_eV": {"HSE06": 0.39, "r²SCAN": 0.34, "PBEsol": 0.26}, "parts_of_PBEsol's_change_eV": {"initial_state": 0.31, "final_state": -0.05}, "size_check_eV": 0.05}], "near_atoms_angstrom": {"C283": [0.0, 0.0, 0.0], "C68": [0.94, 0.29, 0.86], "Si53": [0.35, 0.07, -1.77], "Si80": [-1.46, -0.4, 1.11], "Si83": [1.96, -1.19, 1.21], "Si86": [0.98, 2.07, 1.28], "C35": [-1.35, -0.4, -2.31], "C63": [-1.68, -2.11, 0.43], "C66": [0.89, 0.45], "C41": [0.86, 1.84, -2.1], "C38": [1.73, -1.11, -2.14], "Si51": [-2.53, 0.86, -1.47], "Si48": [-1.68, -2.1, -1.5], "C65": [1.34, -2.8, 0.48], "C69": [-0.37, 3.09, 0.5], "C95": [-1.21, -0.34, 2.98], "Si54": [-0.39, 3.08, -1.41]}, "PBEsol's initial-state changes of the near atoms' lines, with no hole, eV": {"C68 1s": 1.46, "Si53 2p": 0.31, "Si80 2p": 0.76, "Si83 2p": 0.45, "Si86 2p": 0.43, "C35 1s": 0.22, "C63 1s": 0.57, "C66 1s": 0.42, "C41 1s": 0.47, "C38 1s": 0.41, "Si51 2p": 0.4, "Si48 2p": 0.39, "C65 1s": 0.58, "C69 1s": 0.58, "C95 1s": 0.69, "Si54 2p": 0.4}}, {"charge": "0", "net_spin_moment_mu_B": 2, "hirshfeld_spins_in_dft's_HSE06": {"Si53": 0.12, "C68": 0.54, "Si80": 0.1, "Si83": 0.1, "Si86": 0.1, "C283": 0.54}, "place": "6.1 Å into the 4H-SiC from interface 2", "new_bonds_angstrom": {"C68–C283": 1.36, "Si80–C283": 1.78, "Si86–C283": 1.78}, "broken_bonds_angstrom": {"C68–Si80": 2.58, "C68–Si86": 2.64}, "atoms_with_a_hole": [{"atom": "C283", "which": "added", "place": "6.1 Å into the 4H-SiC from interface 2", "bonds_angstrom": {"C68": 1.361, "Si86": 1.778, "Si80": 1.783}, "bond_angles_degrees": [109, 114, 137], "iao_charge": -0.64, "C 1s shift, eV": {"HSE06": -0.34, "r²SCAN": -0.36, "PBEsol": -0.42}, "parts_of_PBEsol's_shift_eV": {"initial_state": -0.34, "final_state": -0.08}, "size_check_eV": 0.01}, {"atom": "C68", "which": "bonded to the added C", "place": "5.3 Å into the 4H-SiC from interface 2", "bonds_angstrom": {"C283": 1.361, "Si53": 1.778, "Si83": 1.793}, "bond_angles_degrees": [109, 113, 138], "iao_charge": -0.61, "size_check_eV": 0.02}, {"atom": "Si53", "which": "2.6 Å from the defect's centre", "place": "3.6 Å into the 4H-SiC from interface 2", "bonds_angstrom": {"C68": 1.778, "C38": 1.856, "C41": 1.882, "C35": 1.89}, "iao_charge": 1.06, "Si 2p shift, eV": {"HSE06": -0.34, "r²SCAN": -0.35, "PBEsol": -0.35}, "parts_of_PBEsol's_shift_eV": {"initial_state": -0.33, "final_state": -0.02}, "change_eV": {"HSE06": -0.45, "r²SCAN": -0.46, "PBEsol": -0.45}, "parts_of_PBEsol's_change_eV": {"initial_state": -0.42, "final_state": -0.03}, "size_check_eV": 0.01}], "near_atoms_angstrom": {"C283": [0.0, 0.0, 0.0], "C68": [0.76, -0.79, -0.81], "Si86": [0.77, 1.55, 0.4], "Si80": [-1.51, -0.85, 0.41], "Si83": [1.83, -1.8, 0.22], "Si53": [0.48, -0.5, -2.54], "C66": [-2.68, 0.37, -0.35], "C69": [-0.5, 2.67, -0.33], "C101": [0.81, 1.4, 2.26], "C95": [-1.38, -0.89, 2.27], "Si81": [-2.18, 2.09, 0.29], "C72": [2.49, 1.81, -0.35], "C63": [-1.7, -2.57, -0.35], "Si113": [-0.9, 0.85, 2.85], "C98": [1.65, -1.61, 2.09], "C41": [0.82, 1.31, -2.92], "Si51": [-2.55, 0.32, -2.25]}, "PBEsol's initial-state changes of the near atoms' lines, with no hole, eV": {"C68 1s": -0.21, "Si86 2p": -0.28, "Si80 2p": -0.21, "Si83 2p": -0.22, "Si53 2p": -0.42, "C66 1s": -0.06, "C69 1s": -0.08, "C101 1s": -0.08, "C95 1s": -0.07, "Si81 2p": 0.01, "C72 1s": 0.13, "C63 1s": 0.15, "Si113 2p": 0.04, "C98 1s": 0.28, "C41 1s": 0.04, "Si51 2p": 0.07}}, {"charge": "−2", "net_spin_moment_mu_B": 0, "place": "4.0 Å into the 4H-SiC from interface 2", "new_bonds_angstrom": {"C38–C68": 1.48, "Si50–C68": 2.06, "Si53–C283": 1.9, "Si56–C68": 2.05, "Si80–C283": 1.8, "Si83–C283": 1.93, "Si86–C283": 1.81}, "broken_bonds_angstrom": {"C38–Si53": 2.85, "C68–Si80": 3.68, "C68–Si86": 3.69}, "atoms_with_a_hole": [{"atom": "C283", "which": "added, and now on one of the stack's own sites", "place": "5.9 Å into the 4H-SiC from interface 2", "bonds_angstrom": {"Si80": 1.801, "Si86": 1.806, "Si53": 1.899, "Si83": 1.934}, "iao_charge": -1.07, "C 1s shift, eV": {"r²SCAN": -1.5, "PBEsol": -1.38}, "parts_of_PBEsol's_shift_eV": {"initial_state": -1.32, "final_state": -0.06}, "size_check_eV": -0.03}, {"atom": "C68", "which": "0.0 Å from the defect's centre", "place": "4.0 Å into the 4H-SiC from interface 2", "bonds_angstrom": {"C38": 1.48, "Si53": 1.703, "Si83": 1.94, "Si56": 2.055, "Si50": 2.056}, "iao_charge": -0.98, "C 1s shift, eV": {"HSE06": -2.51, "r²SCAN": -2.41, "PBEsol": -2.19}, "parts_of_PBEsol's_shift_eV": {"initial_state": -1.98, "final_state": -0.21}, "change_eV": {"HSE06": -2.52, "r²SCAN": -2.42, "PBEsol": -2.19}, "parts_of_PBEsol's_change_eV": {"initial_state": -1.99, "final_state": -0.2}, "size_check_eV": 0.0}, {"atom": "Si53", "which": "bonded to the added C", "place": "4.0 Å into the 4H-SiC from interface 2", "bonds_angstrom": {"C68": 1.703, "C41": 1.865, "C35": 1.891, "C283": 1.899}, "iao_charge": 1.03, "Si 2p shift, eV": {"HSE06": -1.9, "r²SCAN": -1.87, "PBEsol": -1.73}, "parts_of_PBEsol's_shift_eV": {"initial_state": -1.69, "final_state": -0.04}, "change_eV": {"HSE06": -2.01, "r²SCAN": -1.98, "PBEsol": -1.83}, "parts_of_PBEsol's_change_eV": {"initial_state": -1.78, "final_state": -0.05}, "size_check_eV": -0.02}], "near_atoms_angstrom": {"C68": [0.0, 0.0, 0.0], "C38": [0.67, -0.64, -1.15], "Si53": [-1.22, 1.18, -0.05], "Si83": [0.25, -0.24, 1.91], "Si56": [2.04, 0.14, -0.2], "Si50": [-0.06, -2.04, -0.22], "C283": [-1.14, 1.11, 1.84], "C65": [-0.09, -2.1, 1.7], "C71": [2.1, 0.18, 1.71], "Si23": [0.39, -0.34, -2.88], "C41": [-0.62, 2.77, -0.82], "C35": [-2.77, 0.51, -0.92], "C34": [-1.78, -2.46, -0.88], "C43": [2.41, 1.9, -0.8], "Si48": [-3.03, -1.22, -0.19], "Si57": [1.12, 3.12, -0.18], "C37": [1.22, -3.35, -0.8]}, "PBEsol's initial-state changes of the near atoms' lines, with no hole, eV": {"C68 1s": -1.99, "C38 1s": -1.66, "Si53 2p": -1.78, "Si83 2p": -0.97, "Si56 2p": -0.93, "Si50 2p": -0.93, "C65 1s": -1.16, "C71 1s": -1.17, "Si23 2p": -1.2, "C41 1s": -0.84, "C35 1s": -0.81, "C34 1s": -0.72, "C43 1s": -0.71, "Si48 2p": -0.66, "Si57 2p": -0.69, "C37 1s": -1.03}}], "agreement_of_the_functionals_on_the_changes": {"margin": 0.1, "all methods": {"on_each_atom's_sign": {"agree": 6, "disagree": 0}, "on_each_pair's_order": {"agree": 14, "disagree": 0, "too_close_to_tell": 1}}, "r²SCAN against HSE06": {"on_each_atom's_sign": {"agree": 6, "disagree": 0}, "on_each_pair's_order": {"agree": 14, "disagree": 0, "too_close_to_tell": 1}, "mean_difference": -0.03, "mean_absolute_difference_as_percent_of_the_mean_size": 5.7, "mean_absolute_difference_in_changes_between_atoms_as_percent_of_their_mean_size": 5.8}, "PBEsol against HSE06": {"on_each_atom's_sign": {"agree": 6, "disagree": 0}, "on_each_pair's_order": {"agree": 14, "disagree": 0, "too_close_to_tell": 1}, "mean_difference": -0.035, "mean_absolute_difference_as_percent_of_the_mean_size": 16.0, "mean_absolute_difference_in_changes_between_atoms_as_percent_of_their_mean_size": 16.7}}, "median minutes for one hole on 32 CPUs, with each functional starting from the last one's orbitals": {"PBEsol": 4.0, "r²SCAN": 4.6, "HSE06": 19.8}, "run_times": ["single points of the ground state in VASP, in PBEsol, then r²SCAN, then HSE06, 5 runs (282 to 283 atoms): 1,246 to 4,368 s each on 32 vCPUs (AMD EPYC, Intel Xeon).", "single points with a core hole in VASP, in PBEsol, then r²SCAN, then HSE06, 15 runs (282 to 283 atoms): 844 to 3,720 s each on 32 vCPUs (AMD EPYC, Intel Xeon).", "single points with a core hole in VASP, in PBEsol, then r²SCAN, 6 runs (283 atoms): 480 to 958 s each on 32 vCPUs (AMD EPYC, Intel Xeon)."]}